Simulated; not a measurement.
{"formula": "TiRh2", "space_group": "Pnma", "property": "electric field gradients and quadrupole couplings", "method": {"name": "r²SCAN", "program": "dft", "known_error": "In our tests on 74 crystals, 83 quadrupole couplings of various elements lay typically 10% from the measured ones, and within 25% four times in five, though small ones can be far off."}, "notes": ["The gradients are for atoms at rest. Vzz is the tensor's principal value of largest size. A coupling is the size of eQVzz/h, for the isotope's tabulated quadrupole moment Q (Stone, IAEA, INDC(NDS)-0833, 2021). A site's number counts its element's sites in the structure's order."], "caution": "Some of these results are doubtful; see the notes after them.", "values": {"sites": {"Ti": {"Vzz_1e21_V_per_m2": 1.33, "asymmetry": 0.08, "Vzz_axis": "at 72° to its shortest bond (to Rh)", "isotope": "49Ti", "quadrupole_coupling_size_MHz": 7.95, "highest_NQR_line_MHz": 1.7}, "Rh1": {"Vzz_1e21_V_per_m2": -6.31, "asymmetry": 0.05}, "Rh2": {"Vzz_1e21_V_per_m2": 5.56, "asymmetry": 0.41}}}, "structure": {"cell": {"a": 5.28, "b": 4.132, "c": 7.831}, "sites": [["Ti", "4c", 0.1858, 0.25, 0.1056], ["Rh", "4c", 0.0438, 0.25, 0.7817], ["Rh", "4c", 0.1678, 0.25, 0.4372]], "relaxed_in": "r²SCAN", "starting_structure": "a calculated one from the Open Quantum Materials Database"}, "ground_state": {"method": "r²SCAN", "program": "dft", "energy_above_hull_meV_per_atom": 0, "magnetic_order": "none"}, "notes_on_the_results": {"notes": ["Among the atoms of Ti, Vzz lies along 2 different directions.", "At Rh1 and Rh2, a coarser mesh of k-points may change the gradient by up to a quarter, or by 0.04 × 10²¹ V/m² where it is small."]}, "run_times": {"this_property": ["r²SCAN single point with electric field gradients (12 atoms, 1,056 k-points): 17 s on 16 vCPUs (AMD EPYC).", "r²SCAN single point with electric field gradients (12 atoms, 504 k-points): 30 s on 4 vCPUs (AMD EPYC).", "Together these used 6.5 vCPU-minutes."]}}